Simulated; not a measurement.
{"formula": "CaMg2F6", "space_group": "C2/m", "property": "Seebeck coefficient against doping and temperature", "of": {"carriers": "holes"}, "method": {"name": "Boltzmann equation at a constant relaxation time, on r²SCAN's bands with spin–orbit coupling", "program": "The DFT code and BoltzTraP2 26.3.1", "known_error": "In our only tests with gaps over 1 eV in r²SCAN, on three oxides and TiCoSb, whose gaps reach 2.2 eV, it fell short of all 14 measured coefficients, typically by a third."}, "notes": ["BoltzTraP2 interpolated the bands from 157 k-points that symmetry leaves distinct, and misses further points near the edges by about 1 meV.", "Each mass is that of one parabolic band with as many holes and the same conductivity or Seebeck coefficient.", "The values without an axis are for grains of all orientations side by side. In so low a symmetry the axes are the conductivity's principal ones, which are found anew at each doping and temperature.", "While one sign of carrier conducts, the coefficient depends on how the relaxation time changes with energy, and not on its length. The second set of values has scattering in proportion to the density of states, which in doped crystals missed measurements by more, nearly always falling short, and sometimes had the wrong sign.", "Doping only moves the Fermi level in the static crystal's bands, which is crude at 10²¹ per cm³. Phonon drag and polarons are left out, and whether the crystal can be so doped or so heated isn't calculated.", "The remaining notes are on the crystal's structure and ground state.", "The gap of a halide in r²SCAN is typically 25 to 35% too narrow, by our tests."], "caution": "Some of these results are doubtful; see the notes after them.", "structure": {"cell": {"a": 9.929, "b": 3.816, "c": 7.023, "beta": 118.04}, "sites": [["Ca", "2a", 0, 0, 0], ["Mg", "4i", 0.1732, 0, 0.5976], ["F", "4i", 0.0158, 0, 0.69], ["F", "4i", 0.2926, 0, 0.4208], ["F", "4i", 0.3482, 0, 0.8833]], "relaxed_in": "r²SCAN", "starting_structure": "a calculated one from the Alexandria database"}, "values": {"net_doping_per_cm3": [1e+18, 1e+19, 1e+20, 1e+21], "seebeck_coefficient_microvolt_per_K": {"300 K": [851, 652, 454, 255], "600 K": [906, 708, 509, 311], "900 K": [941, 743, 544, 346]}, "seebeck_coefficient_with_scattering_by_density_of_states_microvolt_per_K": {"300 K": [823, 624, 426, 232], "600 K": [901, 703, 505, 308], "900 K": [943, 745, 547, 349]}, "seebeck_coefficient_by_axis_microvolt_per_K": {"best conducting": {"300 K": [840, 641, 443, 244], "600 K": [895, 697, 499, 300], "900 K": [931, 733, 534, 336]}, "second": {"300 K": [857, 659, 461, 262], "600 K": [921, 723, 524, 326], "900 K": [963, 764, 566, 368]}, "third": {"300 K": [873, 675, 476, 276], "600 K": [910, 712, 514, 314], "900 K": [931, 733, 534, 335]}}, "conductivity_over_relaxation_time_1e18_per_ohm_m_s": {"300 K": [0.002, 0.02, 0.2, 2.0], "600 K": [0.0014, 0.014, 0.14, 1.3], "900 K": [0.0011, 0.011, 0.11, 1.1]}, "conductivity_over_relaxation_time_by_axis_1e18_per_ohm_m_s": {"best conducting": {"300 K": [0.0033, 0.033, 0.33, 3.1], "600 K": [0.002, 0.02, 0.2, 2.0], "900 K": [0.0015, 0.015, 0.15, 1.5]}, "second": {"300 K": [0.0016, 0.016, 0.16, 1.6], "600 K": [0.0012, 0.012, 0.12, 1.2], "900 K": [0.001, 0.01, 0.1, 1.0]}, "third": {"300 K": [0.0012, 0.012, 0.12, 1.2], "600 K": [0.0009, 0.009, 0.09, 0.88], "900 K": [0.00071, 0.0071, 0.071, 0.69]}}, "fermi_level_below_the_valence_band_top_eV": {"300 K": [-0.2, -0.14, -0.08, -0.02], "600 K": [-0.46, -0.34, -0.22, -0.1], "900 K": [-0.72, -0.54, -0.37, -0.18]}, "conductivity_mass_in_electron_masses": {"300 K": [14, 14, 14, 14], "600 K": [20, 20, 20, 21], "900 K": [26, 26, 26, 26]}, "seebeck_mass_in_electron_masses": {"300 K": [16, 16, 16, 15], "600 K": [12, 12, 12, 12], "900 K": [11, 11, 11, 11]}, "highest_power_factor_over_relaxation_time_1e10_W_per_m_K2_s": {"300 K": 13, "600 K": 13, "900 K": 13}, "doping_at_that_power_factor_per_cm3": {"300 K": 1e+21, "600 K": 1e+21, "900 K": 1e+21}, "seebeck_coefficient_at_that_power_factor_microvolt_per_K": {"300 K": 255, "600 K": 311, "900 K": 346}, "gap_of_these_bands_eV": 7.96}, "ground_state": {"method": "r²SCAN", "program": "dft", "energy_above_hull_meV_per_atom": 41, "magnetic_order": "none"}, "notes_on_the_results": {"notes": ["The holes are so heavy that they may hop rather than move in bands, which the calculation assumes.", "The bands have a gap of 7.96 eV, against a gap of 7.96 eV without spin–orbit coupling.", "Within 0.3 eV of their top, the valence bands have maxima at the zone-boundary point k = (0, 0, 0.5) (one valley), at the zone-boundary point k = (0.5, 0.5, −0.5) (2 valleys, 0.02 eV lower), at the zone-boundary point k = (1, 0, 0) (one valley, 0.09 eV lower), at the zone-boundary point k = (0.5, 0.5, −0.5) (2 valleys, 0.09 eV lower) and further off at other points. Here k is in the reciprocal axes of the conventional cell. Valleys with a barrier of under 15 meV between them count as one.", "The highest power factor is sought among the dopings of 10¹⁷ to 10²¹ per cm³ that give the coefficient the carriers' own sign, and leave the Fermi level within 0.5 eV of the gap. At 300, 600 and 900 K it is still rising at one of those limits."]}, "run_times": {"this_property": ["r²SCAN+SOC single point with band energies, 3 runs (9 atoms, 100 k-points): from 8 s (bands at 13 k-points) to 13 s (bands at 104 k-points) on 16 vCPUs, summing to 30 s.", "BoltzTraP2, band interpolation and Boltzmann transport (9 atoms, 13 bands, 157 irreducible k-points): 9 s on 4 vCPUs (AMD EPYC).", "BoltzTraP2, band interpolation and search for valleys (9 atoms, 13 bands, 157 irreducible k-points): 5 s on 4 vCPUs (AMD EPYC).", "Together these used 8.9 vCPU-minutes."]}}